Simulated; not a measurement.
{"reaction": "[Mg(NH2)2]2 → 2 Mg(NH2)2", "what": "Splitting the dimer of diamidomagnesium, in the gas", "ligands": {"NH2": "amido"}, "about": "Each species is calculated as one uncharged molecule in vacuum, in its lowest form found, whatever its form in a real solid, liquid or vapour. Molecules are chosen to fill series, and some have never been made.", "series": ["Splitting the dimer of M(NH2)2, in the gas", "Splitting the dimer of MgZ2, in the gas"], "method": {"program": "The DFT code, in Gaussian basis sets, with all electrons and scalar relativity (X2C).", "structures": "Shapes, conformers and spins were searched with the learned potential OrbMol-v2. The lowest few of each spin were then relaxed in PBE0-D3(BJ), which also gave the harmonic vibrations. That used x2c-TZVPPall on C and H, and the energies' basis on other atoms.", "energies": "Single points on those structures, each with a search for lower electronic states, in x2c-TZVPPall (quadruple zeta from K on) with added diffuse functions, and with no counterpoise correction. Open shells are unrestricted, and so is a singlet where that lowers it. Each species has the spin that is lowest in ωB97M-V, which is the main method. ωB97M(2) is a double hybrid.", "CCSD(T)": "On restricted Hartree–Fock orbitals, in x2c-TZVPPall, plus MP2's change on going to x2c-QZVPPall with added diffuse functions. Hf to Hg instead have cc-pwCVTZ-PP and cc-pwCVQZ-PP, with core potentials. The valence is correlated, with any shells just under it, and the rest is frozen. It isn't extrapolated to a complete basis.", "thermal_terms": "An ideal gas at 1 bar, of rigid rotors with PBE0-D3(BJ)'s unscaled harmonic vibrations. The entropy of modes under about 100 cm⁻¹ is damped by Grimme's formula. Only one conformer counts, so entropies and free energies of floppy molecules are rough. All the methods share these terms, and the spin–orbit shift.", "charges_and_bond_orders": "Intrinsic charges and spin populations come from the DFT code's own form of intrinsic atomic orbitals, and bond orders are Wiberg–Mayer indices in similar orbitals.", "spin_orbit_coupling": "Only degenerate radicals' first-order lowering is counted, from their PBE0 orbitals, or for a free atom from the DFT code's built-in PBE atom."}, "check_against_measurements": "This reaction counts as unchecked, as the check had too few cases like it. On 20 measured enthalpies of splitting dimers (halides of Li, Na, K, Al, Ga, In, Sn and Fe, and Al2Me6), ωB97M-V is off by a mean of 5 kJ/mol (3.1%), and passes the marks that were set beforehand.", "check_of_the_search": "Of 139 random reactions that were searched again, with 2.5 times the effort and other random starts, 0 of 263 species and 2 of 32 saddles came out over 4 kJ/mol lower. The largest fall in a barrier was 41 kJ/mol (13%). The reaction enthalpies moved by a mean of 0.1 kJ/mol (0.04%). That leaves out 1 whose repeat hadn't ended.", "products_less_reactants": {"enthalpy_at_298_K_kJ_per_mol": {"ωB97M-V": 252.1, "PBE0-D3(BJ)": 259.4, "r²SCAN-D4": 260.8, "ωB97M(2)": 255.6, "CCSD(T)": 260.9}, "agreement": "The 5 values agree on its sign. They span 9 kJ/mol, or 3% of ωB97M-V's.", "its_parts_kJ_per_mol": {"ωB97M-V electronic energy": 261.4, "spin–orbit shift": 0.0, "PBE0-D3(BJ) zero-point energy": -14.6, "heating to 298 K": 5.3}, "PBE0-D3(BJ)_entropy_at_298_K_J_per_mol_K": 180, "ωB97M-V_Gibbs_energy_at_1_bar_kJ_per_mol": {"298 K": 198, "500 K": 161, "700 K": 124}, "D3(BJ)_dispersion's_part_of_PBE0's_value_kJ_per_mol": 11.0}, "ceilings_on_the_rate": {"method": "A rough ceiling, as no path was searched: the equilibrium constant, times the rate at which the two products would rejoin if every collision of hard spheres 5 Å across did so, and at most kT/h. A barrier to rejoining, a change of spin or the need to line up makes the real rate lower, perhaps by powers of ten. It's the forward rate alone, in the high-pressure limit, so a small molecule at a reactor's pressure can be far slower, and a surface far faster. The rates aren't checked against measurements, and an error of 10 kJ/mol changes one 8-fold at 300 °C. The methods share their entropies, whose error can be tenfold too, and isn't in the spread.", "200 °C": {"log10_of_the_rate_per_s": {"ωB97M-V": -8.8, "PBE0-D3(BJ)": -9.6, "r²SCAN-D4": -9.7, "ωB97M(2)": -9.1, "CCSD(T)": -9.7}, "spread_across_methods_in_powers_of_ten": 1.0, "in_ωB97M-V": {"set_by": "the products' parting", "ΔH_kJ_per_mol": 251, "log10_of_the_prefactor_of_exp(−ΔH/RT)_per_s": 19.0}}, "300 °C": {"log10_of_the_rate_per_s": {"ωB97M-V": -3.9, "PBE0-D3(BJ)": -4.6, "r²SCAN-D4": -4.7, "ωB97M(2)": -4.2, "CCSD(T)": -4.7}, "spread_across_methods_in_powers_of_ten": 0.8, "in_ωB97M-V": {"set_by": "the products' parting", "ΔH_kJ_per_mol": 250, "log10_of_the_prefactor_of_exp(−ΔH/RT)_per_s": 18.9}}, "400 °C": {"log10_of_the_rate_per_s": {"ωB97M-V": -0.5, "PBE0-D3(BJ)": -1.1, "r²SCAN-D4": -1.2, "ωB97M(2)": -0.8, "CCSD(T)": -1.2}, "spread_across_methods_in_powers_of_ten": 0.7, "in_ωB97M-V": {"set_by": "the products' parting", "ΔH_kJ_per_mol": 249, "log10_of_the_prefactor_of_exp(−ΔH/RT)_per_s": 18.8}}}, "species": [{"species": "[Mg(NH2)2]2", "name": "diamidomagnesium dimer", "formula": "H8Mg2N4", "spin": "singlet", "starts_relaxed": {"by the learned potential": 72, "by DFT, until clearly higher": 2}, "in_PBE0-D3(BJ)": {"bonds_to_the_centre": [{"ligand": "NH2", "count": 2, "distances_Å": {"Mg–N": 1.9}, "bond_order": 0.43, "relaxed_force_constant_N_per_m": 257, "ligand's_intrinsic_charge_e": -0.82}, {"ligand": "NH2", "count": 2, "binds": "bridging", "distances_Å": {"Mg–N": [2.068, 2.068]}, "sum_of_those_bonds'_orders": 0.47, "ligand's_intrinsic_charge_e": -0.76}], "angles_degrees": {"N–Mg–N": [90, 135]}, "distance_between_the_centres_Å": 2.918, "bond_order_between_the_centres": 0.0, "centre's_charge_e": {"intrinsic": 1.58, "Bader": 1.7}, "dipole_moment_D": 0.02, "highest_filled_level_eV": -5.77, "orbital_gap_eV": 4.74, "zero_point_energy_kJ_per_mol": 266.4, "entropy_at_298_K_J_per_mol_K": 410, "strongest_harmonic_infrared_bands_[cm⁻¹,km/mol]": [[327, 216], [523, 84], [562, 284], [713, 627], [1571, 61]], "atoms_Å": "Mg 0.000 0.000 0.000; N -1.767 0.374 0.592; H -2.096 0.375 1.545; H -2.558 0.611 0.012; N 1.778 -0.498 0.932; H 2.140 0.181 1.592; H 1.776 -1.363 1.462; Mg 2.714 -0.565 -0.911; N 4.484 -0.927 -1.500; H 4.813 -0.925 -2.454; H 5.277 -1.158 -0.921; N 0.935 -0.072 -1.843; H 0.935 0.790 -2.377; H 0.573 -0.755 -2.500"}}, {"species": "Mg(NH2)2", "name": "diamidomagnesium", "formula": "H4MgN2", "spin": "singlet", "starts_relaxed": {"by the learned potential": 32, "by DFT, until clearly higher": 3}, "in_PBE0-D3(BJ)": {"bonds_to_the_centre": [{"ligand": "NH2", "count": 2, "distances_Å": {"Mg–N": 1.886}, "bond_order": 0.43, "relaxed_force_constant_N_per_m": 275, "ligand's_intrinsic_charge_e": -0.81}], "angles_degrees": {"N–Mg–N": [180]}, "centre's_charge_e": {"intrinsic": 1.63, "Bader": 1.7}, "dipole_moment_D": 0.01, "highest_filled_level_eV": -6.28, "orbital_gap_eV": 5.32, "zero_point_energy_kJ_per_mol": 125.9, "entropy_at_298_K_J_per_mol_K": 295, "strongest_harmonic_infrared_bands_[cm⁻¹,km/mol]": [[137, 83], [287, 209], [522, 121], [811, 168], [1554, 35]], "atoms_Å": "Mg 0.000 0.000 0.000; N 1.658 -0.807 0.398; H 2.537 -0.334 0.541; H 1.834 -1.793 0.517; N -1.657 0.810 -0.397; H -2.029 1.000 -1.315; H -2.341 1.135 0.268"}}], "notes_on_the_results": {"remarks": ["The dimer is bridged by 2 NH2."]}, "run_times": ["search over shapes, conformers and spins, with the learned potential OrbMol-v2, 2 runs (7 to 14 atoms): 30 to 176 s each on 4 vCPUs (AMD EPYC).", "PBE0-D3(BJ) relaxations and vibrations, in the DFT code, 2 runs (7 to 14 atoms): 69 to 172 s each on 4 vCPUs (AMD EPYC).", "single points in four functionals, with PBE0's charges and bond orders, in the DFT code, 2 runs (7 to 14 atoms): 47 to 79 s each on 4 vCPUs (AMD EPYC).", "CCSD(T) in a triple-zeta basis, and MP2 in a quadruple-zeta one, in the DFT code (14 atoms): 115 s on 16 vCPUs (Intel Xeon).", "CCSD(T) in a triple-zeta basis, and MP2 in a quadruple-zeta one, in the DFT code (7 atoms): 13 s on 8 vCPUs (AMD EPYC)."]}